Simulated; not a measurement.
{"formula": "SiS2", "space_group": "Pna2_1", "property": "lattice thermal conductivity", "of": {"temperature_K": 300}, "method": {"name": "the phonons' Boltzmann equation with three-phonon, four-phonon and isotope scattering, and wave-like tunnelling between branches, on forces from r²SCAN", "program": "The DFT code, phono3py 4.13 and FourPhonon 1.3, with our own scripts for the force constants", "known_error": "In our test of r²SCAN near 300 K on 44 crystals that are bonded in three dimensions, it lay typically 13% above single crystals' measured values and 50% above polycrystals', and one in ten was off by a factor of 2."}, "notes": ["The conductivity is a mean over directions, for the perfect lattice as it is at 0 K, whether or not that survives to this temperature.", "The force constants were fitted to the forces in 118 randomly displaced supercells, with Born charges found by perturbation theory with r²SCAN.", "The strongest bonds set the cubic forces' share, which says little of a loosely held atom.", "The carriers' medians are weighted by the heat that each mode carries, and that of the free path needn't be the product of the other two. These medians follow whichever modes still carry the heat, so more scattering can raise them.", "Branches are counted from the lowest at each wavevector.", "The phonons' mesh has 693 wavevectors, and a listed mode's share of the heat is that of all its equivalent wavevectors together. The modes nearest Γ also stand for the longer waves that the mesh misses, so their shares, and those of the lowest frequencies, depend on the mesh.", "Tunnelling between branches is in the conductivity, and is left out of the shares of the heat and of the medians.", "The grains' walls are taken to scatter every phonon. The values by axis within one grain include tunnelling.", "An element's sites are numbered in the order in which the structure lists them.", "Wavevectors q are in the reciprocal axes of the conventional cell.", "The remaining notes are on the crystal's structure and ground state.", "The gap in r²SCAN is typically 20 to 30% too narrow, by our tests."], "caution": "The crystal's structure or ground state is in some doubt; see the notes after the results.", "values": {"conductivity_W_per_m_K": 7.1, "conductivity_by_axis_W_per_m_K": {"a": 7.0, "b": 5.6, "c": 8.6}, "isotopically_pure_conductivity_W_per_m_K": 7.2, "conductivity_in_100_nm_grains_W_per_m_K": 4.5, "conductivity_by_axis_within_one_100_nm_grain_W_per_m_K": {"a": 4.8, "b": 3.5, "c": 5.3}, "frequency_below_which_heat_is_carried_in_100_nm_grains_cm-1": {"50%": 77, "90%": 228}, "percent_of_heat_by_the_lowest_three_branches_in_100_nm_grains": 54, "lattice_thermal_diffusivity_mm2_per_s": 4.6, "isochoric_heat_capacity_MJ_per_m3_K": 1.53, "heat_carriers": {"median_free_path_nm": 49, "median_speed_km_per_s": 2.8, "median_lifetime_ps": 15, "percent_of_heat_capacity_that_carries_half_the_heat": 1.4}, "frequency_below_which_heat_is_carried_cm-1": {"50%": 61, "90%": 198}, "percent_of_heat_by_frequency_cm-1": {"0 to 25": 11, "25 to 50": 28, "50 to 75": 26, "75 to 100": 7, "100 to 125": 7, "125 to 150": 6, "150 to 175": 2, "175 to 200": 2, "200 to 225": 3, "225 to 250": 3, "over 250": 4}, "percent_of_heat_by_branch": {"1": 24, "2": 23, "3": 22, "4": 3, "5": 3, "6": 3, "7 to 36": 23}, "modes_that_carry_the_most_heat": [{"branch": 3, "at": "q = (0, 1/7, 1/11)", "equivalent_wavevectors": 4, "frequency_cm-1": 44, "speed_km_per_s": 5.5, "lifetime_ps": 35, "percent_of_heat": 2.1}, {"branch": 2, "at": "q = (0, 0, 1/11)", "equivalent_wavevectors": 2, "frequency_cm-1": 20, "speed_km_per_s": 3.8, "lifetime_ps": 140, "percent_of_heat": 2.0}, {"branch": 1, "at": "q = (1/9, 1/7, 1/11)", "equivalent_wavevectors": 8, "frequency_cm-1": 25, "speed_km_per_s": 3.0, "lifetime_ps": 60, "percent_of_heat": 2.0}, {"branch": 3, "at": "q = (0, 0, 1/11)", "equivalent_wavevectors": 2, "frequency_cm-1": 33, "speed_km_per_s": 6.1, "lifetime_ps": 53, "percent_of_heat": 2.0}, {"branch": 3, "at": "q = (1/9, 1/7, 1/11)", "equivalent_wavevectors": 8, "frequency_cm-1": 53, "speed_km_per_s": 4.8, "lifetime_ps": 21, "percent_of_heat": 1.8}, {"branch": 2, "at": "q = (1/9, 1/7, 1/11)", "equivalent_wavevectors": 8, "frequency_cm-1": 39, "speed_km_per_s": 3.9, "lifetime_ps": 30, "percent_of_heat": 1.7}, {"branch": 3, "at": "q = (1/9, 0, 1/11)", "equivalent_wavevectors": 4, "frequency_cm-1": 39, "speed_km_per_s": 4.7, "lifetime_ps": 38, "percent_of_heat": 1.7}, {"branch": 3, "at": "q = (0, 1/7, 0)", "equivalent_wavevectors": 2, "frequency_cm-1": 24, "speed_km_per_s": 3.9, "lifetime_ps": 79, "percent_of_heat": 1.5}], "heat_capacity_weighted_anharmonic_linewidth_percent_of_frequency": 0.86, "cubic_forces_at_classical_thermal_displacements_percent_of_harmonic": 15, "four_phonon_percent_of_heat_carrying_phonons_scattering": 14, "tunnelling_percent_of_conductivity": 2}, "structure": {"cell": {"a": 5.886, "b": 7.792, "c": 5.796}, "sites": [["Si", "4a", 0.0685, 0.1247, 0], ["S", "4a", 0.0473, 0.1152, 0.3699], ["S", "4a", 0.0858, 0.6432, 0.385]], "relaxed_in": "r²SCAN", "starting_structure": "a calculated one from the Open Quantum Materials Database"}, "ground_state": {"method": "r²SCAN", "program": "dft", "energy_above_hull_meV_per_atom": 49, "magnetic_order": "none"}, "notes_on_the_results": {"notes": ["The conductivity would be 19% higher without four-phonon scattering, and unchanged in the relaxation-time approximation.", "Our own correction for the longest sound waves, which phono3py's mesh samples poorly, gives 11% of the conductivity.", "By the fitted force constants, the lowest optical mode at Γ is 95 cm⁻¹, with 91% of its kinetic energy on S (51% on S2 and 40% on S1); and the lowest mode of the waves that double the cell, at q = (1/2, 1/2, 0), is 55 cm⁻¹, with 79% of its kinetic energy on S (54% on S1 and 25% on S2) and 21% on Si. A mode can be low because its atoms are heavy, so these shares needn't show which atom is held most loosely.", "A separate calculation of its harmonic spectrum, by frozen waves, found no imaginary mode at its own wavevectors.", "The remaining notes are on the crystal's structure and ground state.", "The crystal lies 49 meV per atom above another structure of this formula, one built by analogy with a form of GeS₂, in space group P2_1/c, whose strongest bonds, judged by their lengths, form layers.", "Another structure of this formula, a measured one (COD 1010272) in space group Ibam, whose strongest bonds, judged by their lengths, form chains, lies 48 meV per atom below the crystal."]}, "run_times": {"this_property": ["Drawing of randomly displaced supercells: 2 s on 4 vCPUs (AMD EPYC).", "r²SCAN single point, 108 runs: from 4 s (48 atoms, 6 k-points) to 17 s (60 atoms, 4 k-points) on 16 vCPUs, summing to 12 min.", "r²SCAN single point, 14 runs (36 atoms): from 14 s (2×2×2 k-mesh) to 25 s (9 k-points) on 4 vCPUs (Intel Xeon), summing to 4.0 min.", "r²SCAN DFPT permittivity and Born charges with their ground state (12 atoms, 36 k-points, further k-points of its own for the field's response): 12 s on 16 vCPUs (Intel Xeon).", "phono3py and FourPhonon, phonon Boltzmann transport with three-phonon scattering and randomly sampled four-phonon processes, after a fit of force constants to given forces (12 atoms, 693 three-phonon q-points): 3.7 min on 16 vCPUs (AMD EPYC).", "Together these used 4.5 vCPU-hours."]}}